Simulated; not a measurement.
{"material": "amorphous Sc₂O₃ on monolayer MoS₂", "family": "amorphous insulators on monolayer channels", "design": {"channel": "MoS2", "host": "Sc", "guest": null, "share": 0.2, "nitrogen": 0}, "what": "one periodic stack of amorphous Sc₂O₃ and monolayer MoS₂, with two interfaces", "formula": "Mo12Sc46H8O73S24", "method": "A stack is periodic, with one perfect trigonal prismatic sheet of 12 formula units between the two faces of a film of the insulator. The film was melted and quenched alone by the learned potential PET-MAD, with every mass set to 25 u, and four hydrogens on each face, which extra anions balance (two H₂O in an oxide). Restraints kept it within 21 Å, the anions apart, and each hydrogen on an anion near its face. That potential, with D3's dispersion, laid the sheet on the film and set the stack's height. Then r²SCAN+rVV10 relaxed its atoms for up to about eight steps at Γ, and r²SCAN at one other k-point lined up the sheet and the film's middle by the potentials at their atoms. The insulator's edges are medians over 6 cells of the glass alone, which PET-MAD quenched and r²SCAN relaxed. They are from PBE0 with 1/ε∞ of exact exchange, in one snapshot of PET-MAD's zero-point and 300 K vibrations. The sheet is cut from the 2H crystal, as r²SCAN+rVV10 relaxes that. Its edges are the free sheet's in HSE06, each moved as spin–orbit coupling moves r²SCAN's. The code is our DFT code, but for the crystal, the spin–orbit shifts and the glass's ε∞, which are VASP's.", "check_against_measurements": {"summary": "This method failed its check, against 20 barriers for holes by photoemission on MoS₂ and WS₂ of one or more layers. A change of insulator was 1.31 eV off (root mean square), where 0.5 was allowed and predicting no change gives 1.28. The values were 1.0 eV off, and the worst, one each of TiO₂ and ZnO, 2.5 eV. Three changes of channel on silica were 0.95 eV off, against 0.57. Six conduction edges by internal photoemission were from 0.4 eV too low to 1.4 eV too high. These figures are from before hydrogen was tethered to the anions in the melt. The channel's gap, which the barrier for electrons subtracts, is unchecked, as are the density, the permittivity and the bonds.", "properties": {}}, "caveats": ["The barriers rest on the dipoles of the film's faces, which the potential and the assumed amount of hydrogen set, and the standard errors leave that out. The potential feels no long-range field, and nothing keeps a film unpolarised. So a stack's barriers are for the film's middle, between faces whose own can differ by 2 eV. An insulator that is grown on a sheet may meet it quite differently, and its screening of the sheet's gap isn't included.", "A stack has a gap if r²SCAN gives it over 0.3 eV at its one k-point. The others are averaged in, and the mean is unsound if they are the majority.", "By our own rule, a cell is partly crystallised if its cations' strongest Bragg peak is over half a perfect crystal's. Glassy ones have 0.15 to 0.4 of it, and some lie between.", "The hybrid's gaps of these glasses can miss those of real films by about 2 eV either way. Silica's is 9.9 eV against a measured 8.9 (Afanas'ev and Stesmans, 2000).", "The quick quench leaves defects in some films, such as molecules of water, or silicon with under four anions."], "this_stack": {"electron_barrier_ev": 2.346, "hole_barrier_ev": 1.343, "r2scan_gap_at_one_k_point_ev": 2.075}, "mean_of_all_stacks": {"electron_barrier_ev": 2.742, "hole_barrier_ev": 0.947, "percent_with_a_gap": 100.0}, "partly_crystallised": false, "strongest_bragg_peak_of_the_cations": 0.449, "closest_pair_across_without_hydrogen": {"atoms": "S–O", "angstrom": 2.85}, "hydrogens_on_no_anion": 0, "oxygens_with_two_or_more_hydrogens": 0, "quench_ps": 14.4, "structure_from_learned_potential": {"lattice_angstrom": [[11.0, 0.0, 0.0], [-5.5, 9.526, 0.0], [0.0, 0.0, 23.565]], "sites_fractional": [["Mo", 0.1616, 0.6533, 0.0695], ["S", 0.8273, 0.3198, 0.0036], ["S", 0.8288, 0.3212, 0.1358], ["Mo", 0.3287, 0.986, 0.0699], ["S", 0.9952, 0.6537, 0.0036], ["S", 0.9954, 0.6533, 0.1357], ["Mo", 0.1615, 0.1516, 0.0692], ["S", 0.8284, 0.819, 0.0039], ["S", 0.829, 0.82, 0.1364], ["Mo", 0.3269, 0.4848, 0.0693], ["S", 0.9932, 0.1518, 0.0044], ["S", 0.9942, 0.1542, 0.1338], ["Mo", 0.4947, 0.8192, 0.07], ["S", 0.1618, 0.4873, 0.0031], ["S", 0.1617, 0.4872, 0.1353], ["Mo", 0.496, 0.3195, 0.0702], ["S", 0.1621, 0.9852, 0.0037], ["S", 0.1623, 0.986, 0.1356], ["Mo", 0.6631, 0.6527, 0.07], ["S", 0.3294, 0.3191, 0.0036], ["S", 0.3263, 0.318, 0.1351], ["Mo", 0.8266, 0.9842, 0.0697], ["S", 0.4958, 0.6527, 0.004], ["S", 0.4934, 0.6493, 0.1351], ["Mo", 0.6618, 0.1533, 0.07], ["S", 0.3287, 0.82, 0.0038], ["S", 0.3278, 0.8193, 0.1358], ["Mo", 0.8288, 0.4869, 0.0696], ["S", 0.4954, 0.1528, 0.004], ["S", 0.4952, 0.1529, 0.1362], ["Mo", 0.995, 0.8196, 0.0699], ["S", 0.6623, 0.4866, 0.0039], ["S", 0.6632, 0.4868, 0.1359], ["Mo", 0.9945, 0.3214, 0.0692], ["S", 0.6611, 0.9861, 0.004], ["S", 0.662, 0.9872, 0.1355], ["O", 0.6456, 0.3352, 0.5198], ["O", 0.8541, 0.9362, 0.4928], ["O", 0.09, 0.1029, 0.2495], ["Sc", 0.5838, 0.6105, 0.6371], ["O", 0.3658, 0.3377, 0.7868], ["Sc", 0.9507, 0.8764, 0.7773], ["O", 0.7117, 0.5818, 0.5428], ["Sc", 0.3106, 0.9897, 0.4781], ["Sc", 0.3927, 0.0475, 0.3421], ["O", 0.9456, 0.2414, 0.6749], ["O", 0.46, 0.7412, 0.7618], ["Sc", 0.0263, 0.9618, 0.3141], ["O", 0.9724, 0.5171, 0.6151], ["O", 0.5197, 0.981, 0.6142], ["O", 0.8274, 0.1986, 0.2829], ["Sc", 0.7586, 0.4674, 0.6039], ["Sc", 0.2623, 0.5001, 0.6237], ["Sc", 0.8026, 0.5305, 0.474], ["Sc", 0.484, 0.5873, 0.2702], ["Sc", 0.0792, 0.6577, 0.5435], ["O", 0.7194, 0.2691, 0.6276], ["O", 0.4883, 0.6554, 0.459], ["Sc", 0.2577, 0.9741, 0.7385], ["Sc", 0.9934, 0.3752, 0.4443], ["O", 0.1137, 0.3035, 0.5895], ["Sc", 0.7079, 0.021, 0.4816], ["O", 0.1172, 0.5834, 0.3205], ["O", 0.2999, 0.8603, 0.414], ["Sc", 0.6138, 0.2328, 0.431], ["O", 0.6258, 0.5729, 0.3258], ["O", 0.2357, 0.6017, 0.5529], ["O", 0.1547, 0.2821, 0.8867], ["O", 0.291, 0.3813, 0.6821], ["O", 0.4833, 0.4108, 0.2447], ["O", 0.6137, 0.339, 0.7358], ["O", 0.269, 0.8472, 0.6728], ["O", 0.9213, 0.9969, 0.3712], ["O", 0.1944, 0.5571, 0.43], ["O", 0.4244, 0.5144, 0.5684], ["O", 0.8308, 0.1233, 0.5577], ["O", 0.7871, 0.6177, 0.6613], ["O", 0.1706, 0.4736, 0.8063], ["Sc", 0.2289, 0.9733, 0.6087], ["O", 0.4255, 0.6294, 0.3496], ["Sc", 0.1021, 0.1824, 0.6681], ["O", 0.0617, 0.2074, 0.76], ["O", 0.7943, 0.9196, 0.803], ["O", 0.7383, 0.8026, 0.6079], ["O", 0.9915, 0.7814, 0.3564], ["Sc", 0.4495, 0.7927, 0.3942], ["O", 0.9121, 0.4992, 0.3959], ["O", 0.3929, 0.3814, 0.469], ["O", 0.7976, 0.2024, 0.4354], ["O", 0.2038, 0.0755, 0.3482], ["O", 0.1148, 0.2862, 0.4727], ["O", 0.2675, 0.4418, 0.2653], ["Sc", 0.2472, 0.2089, 0.4204], ["Sc", 0.8448, 0.0734, 0.7481], ["Sc", 0.4086, 0.7983, 0.5697], ["Sc", 0.032, 0.1188, 0.5305], ["Sc", 0.0734, 0.661, 0.6795], ["O", 0.4814, 0.57, 0.8399], ["O", 0.0406, 0.8133, 0.7182], ["Sc", 0.2908, 0.2655, 0.2759], ["Sc", 0.2997, 0.4988, 0.493], ["O", 0.9365, 0.5203, 0.7371], ["O", 0.4487, 0.7085, 0.6403], ["Sc", 0.4396, 0.3272, 0.703], ["O", 0.013, 0.7213, 0.4718], ["Sc", 0.7656, 0.5379, 0.741], ["Sc", 0.2189, 0.4751, 0.3415], ["Sc", 0.9282, 0.4148, 0.3148], ["Sc", 0.5158, 0.5262, 0.4008], ["O", 0.3766, 0.1434, 0.5588], ["Sc", 0.8173, 0.1053, 0.361], ["Sc", 0.1106, 0.6833, 0.3933], ["O", 0.2763, 0.12, 0.6836], ["O", 0.6493, 0.43, 0.4091], ["Sc", 0.5644, 0.1519, 0.5672], ["Sc", 0.5855, 0.3501, 0.2971], ["O", 0.41, 0.1665, 0.2772], ["Sc", 0.178, 0.1967, 0.8194], ["O", 0.0091, 0.3109, 0.3619], ["Sc", 0.3381, 0.5341, 0.7527], ["O", 0.6742, 0.9955, 0.6968], ["Sc", 0.9274, 0.3136, 0.6004], ["O", 0.0479, 0.7765, 0.6038], ["O", 0.3322, 0.3581, 0.3594], ["O", 0.7599, 0.6872, 0.4357], ["O", 0.9318, 0.4565, 0.5111], ["Sc", 0.6542, 0.1859, 0.717], ["Sc", 0.9215, 0.8332, 0.6433], ["O", 0.7936, 0.6829, 0.7955], ["O", 0.648, 0.9385, 0.4036], ["Sc", 0.9539, 0.8704, 0.437], ["Sc", 0.4771, 0.3659, 0.5432], ["Sc", 0.7046, 0.9658, 0.6137], ["Sc", 0.6286, 0.7233, 0.7915], ["O", 0.4016, 0.1512, 0.4236], ["O", 0.1497, 0.004, 0.8054], ["O", 0.6011, 0.1899, 0.3495], ["O", 0.0705, 0.0332, 0.6015], ["O", 0.5464, 0.3982, 0.6268], ["O", 0.5536, 0.5686, 0.7226], ["O", 0.5778, 0.7927, 0.2533], ["Sc", 0.8033, 0.5972, 0.3546], ["Sc", 0.6782, 0.7353, 0.5094], ["O", 0.8086, 0.2299, 0.7703], ["Sc", 0.0072, 0.3848, 0.7467], ["O", 0.5385, 0.0569, 0.491], ["O", 0.1368, 0.0347, 0.4754], ["O", 0.5955, 0.8587, 0.5366], ["O", 0.4258, 0.8841, 0.3199], ["O", 0.4619, 0.0317, 0.7429], ["O", 0.9309, 0.9743, 0.7006], ["O", 0.793, 0.471, 0.2888], ["O", 0.2698, 0.8605, 0.5452], ["Sc", 0.4582, 0.8638, 0.7008], ["O", 0.1828, 0.5466, 0.6966], ["H", 0.0414, 0.1156, 0.2179], ["H", 0.748, 0.1632, 0.2578], ["H", 0.4731, 0.8644, 0.289], ["H", 0.6045, 0.8427, 0.2179], ["H", 0.0982, 0.2534, 0.9204], ["H", 0.1608, 0.4248, 0.8423], ["H", 0.432, 0.4067, 0.8144], ["H", 0.4383, 0.57, 0.8753]]}, "structure_after_r2scan": {"lattice_angstrom": [[11.0, 0.0, 0.0], [-5.5, 9.526, 0.0], [0.0, 0.0, 23.565]], "sites_fractional": [["Mo", 0.1365, 0.621, 0.0699], ["S", 0.803, 0.2878, 0.0024], ["S", 0.8028, 0.2882, 0.1354], ["Mo", 0.3032, 0.954, 0.0699], ["S", 0.9708, 0.6216, 0.003], ["S", 0.9693, 0.6206, 0.1358], ["Mo", 0.136, 0.1201, 0.0695], ["S", 0.8019, 0.7858, 0.0033], ["S", 0.8031, 0.7874, 0.1361], ["Mo", 0.3018, 0.4527, 0.0705], ["S", 0.9687, 0.1196, 0.0034], ["S", 0.9675, 0.1206, 0.1345], ["Mo", 0.4689, 0.7869, 0.0699], ["S", 0.1374, 0.4552, 0.0036], ["S", 0.1346, 0.4534, 0.1363], ["Mo", 0.4697, 0.2873, 0.0704], ["S", 0.1366, 0.9539, 0.0033], ["S", 0.1361, 0.9535, 0.136], ["Mo", 0.6361, 0.6198, 0.0701], ["S", 0.3036, 0.2873, 0.004], ["S", 0.3011, 0.285, 0.1365], ["Mo", 0.8014, 0.9527, 0.0691], ["S", 0.4686, 0.6193, 0.0041], ["S", 0.4687, 0.6196, 0.1363], ["Mo", 0.6363, 0.1215, 0.0689], ["S", 0.3031, 0.7875, 0.0036], ["S", 0.3029, 0.7874, 0.1365], ["Mo", 0.8036, 0.4544, 0.0688], ["S", 0.4688, 0.1212, 0.0034], ["S", 0.4706, 0.1206, 0.1362], ["Mo", 0.9695, 0.7873, 0.0695], ["S", 0.6353, 0.4537, 0.0033], ["S", 0.639, 0.4537, 0.1356], ["Mo", 0.9693, 0.2882, 0.0691], ["S", 0.6348, 0.953, 0.0029], ["S", 0.6363, 0.9557, 0.1349], ["O", 0.6568, 0.3456, 0.522], ["O", 0.8641, 0.9469, 0.4932], ["O", 0.0885, 0.1147, 0.253], ["Sc", 0.5902, 0.6198, 0.6369], ["O", 0.3719, 0.3486, 0.7876], ["Sc", 0.9578, 0.8868, 0.7778], ["O", 0.7184, 0.5925, 0.5441], ["Sc", 0.3232, 0.9982, 0.4769], ["Sc", 0.4075, 0.0694, 0.3386], ["O", 0.9537, 0.2502, 0.675], ["O", 0.4684, 0.7512, 0.761], ["Sc", 0.0406, 0.9649, 0.3148], ["O", 0.9781, 0.5258, 0.6151], ["O", 0.5256, 0.9874, 0.6137], ["O", 0.8252, 0.1986, 0.2863], ["Sc", 0.7635, 0.4749, 0.606], ["Sc", 0.2684, 0.5075, 0.6236], ["Sc", 0.8109, 0.541, 0.4769], ["Sc", 0.4912, 0.5972, 0.2697], ["Sc", 0.0886, 0.6667, 0.5437], ["O", 0.7261, 0.2768, 0.6287], ["O", 0.4941, 0.6607, 0.4583], ["Sc", 0.2641, 0.9842, 0.739], ["Sc", 0.0008, 0.3827, 0.4448], ["O", 0.1204, 0.3107, 0.5898], ["Sc", 0.7172, 0.0322, 0.4812], ["O", 0.1209, 0.5901, 0.3207], ["O", 0.3104, 0.8654, 0.4133], ["Sc", 0.6244, 0.2476, 0.4292], ["O", 0.6214, 0.5579, 0.3249], ["O", 0.2428, 0.6092, 0.5529], ["O", 0.1413, 0.2796, 0.8886], ["O", 0.2976, 0.3908, 0.6827], ["O", 0.4854, 0.4257, 0.2367], ["O", 0.6211, 0.3488, 0.7356], ["O", 0.2761, 0.8578, 0.6731], ["O", 0.9446, 0.0082, 0.3732], ["O", 0.1998, 0.562, 0.4297], ["O", 0.4306, 0.5214, 0.5679], ["O", 0.8355, 0.133, 0.5574], ["O", 0.7945, 0.6274, 0.6622], ["O", 0.1782, 0.4832, 0.8066], ["Sc", 0.2374, 0.9825, 0.6085], ["O", 0.4344, 0.6388, 0.3487], ["Sc", 0.1098, 0.1909, 0.6684], ["O", 0.0689, 0.2169, 0.7603], ["O", 0.8009, 0.9291, 0.8031], ["O", 0.7459, 0.8126, 0.6085], ["O", 0.9963, 0.7841, 0.3574], ["Sc", 0.4637, 0.806, 0.3924], ["O", 0.9149, 0.5029, 0.3959], ["O", 0.3958, 0.3848, 0.4684], ["O", 0.8049, 0.2114, 0.4331], ["O", 0.2172, 0.0786, 0.3478], ["O", 0.1192, 0.2913, 0.4727], ["O", 0.2735, 0.4536, 0.2643], ["Sc", 0.2515, 0.2129, 0.4195], ["Sc", 0.8514, 0.0826, 0.7482], ["Sc", 0.4168, 0.8057, 0.5692], ["Sc", 0.0398, 0.1258, 0.5306], ["Sc", 0.0805, 0.6701, 0.6796], ["O", 0.4884, 0.5814, 0.8408], ["O", 0.0478, 0.8232, 0.7187], ["Sc", 0.2942, 0.2784, 0.2733], ["Sc", 0.3053, 0.5053, 0.493], ["O", 0.9433, 0.529, 0.7368], ["O", 0.4558, 0.7159, 0.6401], ["Sc", 0.4464, 0.3369, 0.7037], ["O", 0.0226, 0.7286, 0.4717], ["Sc", 0.773, 0.5475, 0.742], ["Sc", 0.2251, 0.4855, 0.3416], ["Sc", 0.9309, 0.4194, 0.3162], ["Sc", 0.5161, 0.5258, 0.4009], ["O", 0.3874, 0.1521, 0.5585], ["Sc", 0.8388, 0.1133, 0.3627], ["Sc", 0.1171, 0.6907, 0.3937], ["O", 0.2826, 0.13, 0.684], ["O", 0.6576, 0.445, 0.4165], ["Sc", 0.5748, 0.1607, 0.5668], ["Sc", 0.5971, 0.3663, 0.2838], ["O", 0.4143, 0.1809, 0.2719], ["Sc", 0.1837, 0.2083, 0.8205], ["O", 0.0203, 0.3188, 0.3616], ["Sc", 0.3457, 0.5442, 0.7521], ["O", 0.6817, 0.0068, 0.6963], ["Sc", 0.9346, 0.3226, 0.6004], ["O", 0.057, 0.7856, 0.6043], ["O", 0.3318, 0.3628, 0.3581], ["O", 0.7707, 0.6996, 0.4359], ["O", 0.9417, 0.4643, 0.5111], ["Sc", 0.6619, 0.1959, 0.7171], ["Sc", 0.9296, 0.8425, 0.6438], ["O", 0.8, 0.6933, 0.7959], ["O", 0.6643, 0.9462, 0.403], ["Sc", 0.9637, 0.878, 0.4379], ["Sc", 0.4852, 0.3736, 0.5428], ["Sc", 0.7121, 0.9748, 0.6136], ["Sc", 0.6356, 0.7333, 0.792], ["O", 0.4123, 0.1611, 0.4223], ["O", 0.1572, 0.0179, 0.8052], ["O", 0.6114, 0.2234, 0.3453], ["O", 0.0782, 0.0411, 0.602], ["O", 0.5514, 0.407, 0.627], ["O", 0.5591, 0.577, 0.723], ["O", 0.5988, 0.8013, 0.2521], ["Sc", 0.806, 0.5985, 0.3565], ["Sc", 0.6851, 0.7444, 0.5082], ["O", 0.8167, 0.24, 0.7707], ["Sc", 0.0141, 0.3935, 0.7468], ["O", 0.5486, 0.0682, 0.4891], ["O", 0.1482, 0.0432, 0.4759], ["O", 0.6034, 0.8679, 0.5355], ["O", 0.4491, 0.9084, 0.3186], ["O", 0.4687, 0.042, 0.7424], ["O", 0.9381, 0.9838, 0.701], ["O", 0.8075, 0.4872, 0.2867], ["O", 0.2785, 0.8687, 0.5447], ["Sc", 0.4652, 0.8744, 0.7002], ["O", 0.1904, 0.5566, 0.6965], ["H", 0.0289, 0.1328, 0.2286], ["H", 0.7305, 0.1608, 0.2725], ["H", 0.4963, 0.8899, 0.2875], ["H", 0.6468, 0.8608, 0.2204], ["H", 0.0651, 0.2477, 0.915], ["H", 0.1658, 0.4361, 0.843], ["H", 0.4378, 0.4189, 0.8149], ["H", 0.4407, 0.5843, 0.8745]]}, "definitions": "The barrier for holes is the channel's valence edge less the insulator's, and that for electrons is the insulator's conduction edge less the channel's. By our own rule, the glass's valence edge passes over one filled level for every 20 anions, which in oxides usually puts it 0.2 to 0.7 eV under the highest, and with nitrogen can put it further. Its conduction edge passes over up to as many empty levels that are spread over fewer than ten atoms.", "run_times": ["r²SCAN and HSE06 on the channel in our DFT code, 2 runs (3 to 12 atoms): 8 to 30 s each on 16 vCPUs (AMD EPYC, Intel Xeon).", "melt, quench and vibrations of the glass with PET-MAD, 6 runs (105 atoms): 959 to 2,937 s each on 4 vCPUs (AMD EPYC, Intel Xeon).", "r²SCAN relaxation of the glass in our DFT code, 6 runs (105 atoms): 75 to 466 s each on 16 vCPUs (AMD EPYC, Intel Xeon).", "levels of the glass in our DFT code, once with HSE06 and twice with dielectric-dependent PBE0, 6 runs (105 atoms): 253 to 497 s each on 16 vCPUs (AMD EPYC).", "melt and quench of the film with PET-MAD, 16 runs (127 atoms): 1,315 to 2,535 s each on 4 vCPUs (AMD EPYC, Intel Xeon).", "relaxation of the sheet on the film with PET-MAD and D3, 16 runs (163 atoms): 254 to 570 s each on 4 vCPUs (AMD EPYC, Intel Xeon).", "r²SCAN+rVV10 relaxation of the stack in our DFT code, 16 runs (163 atoms): 51 to 267 s each on 16 vCPUs (AMD EPYC, Intel Xeon)."]}